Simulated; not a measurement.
{"formula": "RbBa2Os3O12", "space_group": "R-3m", "property": "band gap", "method": {"name": "HSE06, without phonons or spin–orbit coupling", "program": "dft", "known_error": "In our tests HSE06 and r²SCAN disagreed on which magnets are half-metals, as on Co₂MnSi and Co₂FeSi, and we have no test of one spin's gap against measurement."}, "notes": ["HSE06 exaggerates a metal's splitting of the spins, and can make a half-metal of one that really has no such gap, or no moments.", "The calculation keeps the crystal's symmetry, so it could miss a gap that needs orbitals or charges to order, or atoms to pair.", "Spin–orbit coupling, which is left out, can open a gap in a partly filled 4d or 5d shell.", "An atomic sphere holds only a third to three quarters of a 4d or 5d ion's spin.", "The remaining notes are on the crystal's structure and ground state.", "Without a U, r²SCAN can turn an insulating oxide or halide with moments into a metal.", "r²SCAN can give a metal moments that are too large, or that the real one lacks, and can choose the wrong order."], "caution": "The crystal's structure or ground state is in some doubt; see the notes after the results.", "values": {"band_gap_eV": 0.0, "gap_of_one_spin_eV": 1.64, "sizes_of_the_largest_moments_within_atomic_spheres_μB": {"Os": 0.13}}, "structure": {"cell": {"a": 7.26, "c": 17.006}, "sites": [["Rb", "3a", 0, 0, 0], ["Ba", "6c", 0, 0, 0.3938], ["Os", "9d", 0.5, 0, 0.5], ["O", "18h", 0.1271, 0.8729, 0.733], ["O", "18h", 0.1361, 0.8639, 0.1437]], "relaxed_in": "r²SCAN", "starting_structure": "a calculated one from the Alexandria database"}, "ground_state": {"method": "r²SCAN", "program": "dft", "energy_above_hull_meV_per_atom": 28, "band_gap_eV": 0.0, "band_gap_with_spin_orbit_eV": 0.0, "magnetic_order": "ferromagnetic", "kind_of_order_is_decided_in_this_method": false}, "notes_on_the_results": {"notes": ["The bands touch, cross or nearly do, so any gap is under 0.05 eV.", "The band edges aren't followed once the gap has closed, so how far the bands overlap or have crossed is unknown.", "It is a half-metal in HSE06: the majority spin has a gap of 1.64 eV, with the Fermi level about 0.6 eV above the gap's lower edge.", "In r²SCAN it is a half-metal too.", "The remaining notes are on the crystal's structure and ground state.", "The magnetic order is undecided, since a rougher run with opposed spins, which are slight within the atomic spheres, ended near or below parallel spins and wasn't followed up."]}, "run_times": {"this_property": ["HSE06 single point with band energies (18 atoms, 4×4×4 k-mesh, bands at 5 k-points, spin-polarised): 3.7 min on 16 vCPUs (Intel Xeon).", "PBEsol+U single point (18 atoms, 2×2×2 k-mesh, spin-polarised): 11 s on 4 vCPUs (Intel Xeon).", "HSE06 single point (18 atoms, 4×4×4 k-mesh, spin-polarised): 1.8 min on 16 vCPUs (Intel Xeon).", "Together these used 88 vCPU-minutes."]}}